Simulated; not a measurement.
{"formula": "Pd6Ge2S", "space_group": "P-62m", "property": "electric field gradients and quadrupole couplings", "method": {"name": "r²SCAN", "program": "dft", "known_error": "In our tests on 74 crystals, 83 quadrupole couplings of various elements lay typically 10% from the measured ones, and within 25% four times in five, though small ones can be far off."}, "notes": ["The gradients are for atoms at rest. Vzz is the tensor's principal value of largest size. A coupling is the size of eQVzz/h, for the isotope's tabulated quadrupole moment Q (Stone, IAEA, INDC(NDS)-0833, 2021). A site's number counts its element's sites in the structure's order."], "caution": "Some of these results are doubtful; see the notes after them.", "structure": {"cell": {"a": 6.857, "c": 3.309}, "sites": [["Pd", "3f", 0.2833, 0, 0], ["Pd", "3g", 0.6163, 0, 0.5], ["Ge", "2c", "1/3", "2/3", 0], ["S", "1b", 0, 0, 0.5]], "relaxed_in": "r²SCAN", "starting_structure": "a calculated one from the Alexandria database"}, "values": {"sites": {"Pd1": {"Vzz_1e21_V_per_m2": null}, "Pd2": {"Vzz_1e21_V_per_m2": null}, "Ge": {"Vzz_1e21_V_per_m2": 10.9, "asymmetry": 0.0, "isotope": "73Ge", "quadrupole_coupling_size_MHz": 51.6, "highest_NQR_line_MHz": 8.6}, "S": {"Vzz_1e21_V_per_m2": -5.87, "asymmetry": 0.0, "Vzz_axis": "along c", "isotope": "33S", "quadrupole_coupling_size_MHz": 9.85, "highest_NQR_line_MHz": 4.92}}}, "ground_state": {"method": "r²SCAN", "program": "dft", "energy_above_hull_meV_per_atom": 95, "magnetic_order": "none"}, "notes_on_the_results": {"notes": ["In 10²¹ V/m², Vzz comes out as −2.7 (asymmetry 0.65) at Pd1 and +3.22 (asymmetry 0.53) at Pd2. That isn't given as a value, since it's what is left of large parts that cancel, on which our codes have disagreed.", "At S, a coarser mesh of k-points changes the gradient by 5%.", "By Löwdin's projections, S's p orbital along the axis of Vzz holds 1.55 electrons, and the two across it 1.46 each on average. These counts move charge from anions to cations, so they compare only between sites with like neighbours, and to about 0.03 electron. In our tests an imbalance of under 0.2 electron followed the gradient poorly.", "At Ge, a coarser mesh of k-points may change the gradient by up to a quarter, or by 0.04 × 10²¹ V/m² where it is small."]}, "run_times": {"this_property": ["r²SCAN single point with electric field gradients (9 atoms, 3,600 k-points): 36 s on 16 vCPUs (Intel Xeon).", "r²SCAN single point with electric field gradients (9 atoms, 1,900 k-points): 32 s on 4 vCPUs (AMD EPYC).", "r²SCAN single point (9 atoms, 735 k-points): 20 s on 4 vCPUs (AMD EPYC).", "Together these used 13 vCPU-minutes."]}}